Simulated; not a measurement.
{"formula": "Tl3Ce2ScS6", "space_group": "C2/m", "property": "refractive index and optical absorption", "method": {"name": "r²SCAN+rVV10 by independent particles, moved to HSE06's gap, without excitons, local fields, phonons or spin–orbit coupling", "program": "dft", "known_error": "We have no test on magnets, and in our tests on 54 other crystals with direct gaps over 1.2 eV, it missed the refractive index measured below the gap by 3% on average."}, "notes": ["Spin–orbit coupling, which is left out, splits a partly filled f shell, and may change the gap and this spectrum markedly.", "The onsets share the error of HSE06's gap. We have no test on such magnets, and in our tests on 44 magnetic insulators of 3d metals HSE06 missed the measured gap by 0.7 eV on average.", "Coordinates of k are in the reciprocal axes of the conventional cell.", "The remaining notes are on the crystal's structure and ground state.", "r²SCAN leaves the 4f electron of trivalent Ce at the Fermi level, which can make an insulator a metal. A partly filled 4f shell has several states in r²SCAN, and a calculation can end in one that is up to 0.1 eV per atom above the lowest.", "Beside the open 4f shell of trivalent Ce, Eu or Yb, the gap in r²SCAN+rVV10 usually opens at the 4f levels, and was 4 to 8 times too narrow in our tests on five oxides.", "r²SCAN+rVV10 can choose the wrong magnetic order, or give one to a crystal that really has none."], "caution": "Some of these results are doubtful; see the notes after them.", "structure": {"cell": {"a": 7.041, "b": 12.154, "c": 7.745, "beta": 107.51}, "sites": [["Tl", "2a", 0, 0, 0], ["Tl", "4g", 0, 0.3304, 0], ["Ce", "4h", 0, 0.1664, 0.5], ["Sc", "2d", 0, 0.5, 0.5], ["S", "4i", 0.2578, 0, 0.7057], ["S", "8j", 0.2211, 0.3452, 0.6982]], "relaxed_in": "r²SCAN+rVV10", "starting_structure": "a calculated one from the Alexandria database"}, "values": {"refractive_index_at_long_wavelengths": 2.44, "electronic_permittivity": 5.96, "refractive_index_at_589_nm": 2.57, "refractive_index_at_589_nm_by_polarisation": {"along a": 2.55, "along b": 2.56, "perpendicular to the ab plane": 2.6}, "birefringence_at_long_wavelengths": 0.042, "birefringence_at_589_nm": 0.047, "abbe_number": null, "onset_of_direct_absorption_at_1_per_μm_eV": 2.49, "onset_above_band_gap_eV": 0.41, "onset_of_direct_absorption_at_10_per_μm_eV": 4.48, "direct_absorption_at_589_nm_per_μm": 0, "efficiency_of_an_ideal_solar_cell_0.5_μm_thick_by_direct_absorption_percent": 8.9}, "ground_state": {"method": "r²SCAN+rVV10", "program": "dft", "energy_above_hull_meV_per_atom": 19, "magnetic_order": "ferromagnetic", "kind_of_order_is_decided_in_this_method": false}, "notes_on_the_results": {"notes": ["Every transition is moved up by 1.70 eV, which makes the least direct gap 2.44 eV, as in HSE06. The band gap in HSE06 is 2.08 eV, and without a phonon or the flip of a spin nothing is absorbed between the two.", "The transition across r²SCAN+rVV10's least direct gap, at a point near k = (0.54, 0, −0.41), is forbidden or nearly so: its Kane energy 2|p|²/m is under 0.01 eV. The first transition at that point whose mean Kane energy is 1 eV or more lies 2.74 eV higher.", "The polarisations' onsets lie close together: their spread, from where one reaches 1 per μm to where all do, is 0.02 eV.", "Up to 9 eV, the mean ε₂, smoothed by 0.1 eV, has peaks of 0.56 at 2.7 eV and 12 at 6.4 eV.", "The mean index rises by 0.1559 from 656 to 486 nm, for an Abbe number of 10.1, which doesn't count, since the crystal absorbs at or near those wavelengths.", "Sunlight (AM1.5G) offers 12.9 mA/cm² above the band gap of 2.08 eV, of which a film 500 nm thick on a mirror, with no reflection at its front, absorbs 5.5 by direct transitions. With only the radiative loss of a perfect absorber with that gap, a film's efficiency would be 8.9%. That is as uncertain as the absorption near the edge.", "The shift exceeds the gap that it corrects, so the strength of the absorption near the edge is uncertain. Where that absorption is strong, the index is uncertain too, even at long wavelengths. In a magnet one shift for all transitions is crude, and those within an ion's own shell, which colour many such crystals, are missing. With Tl, spin–orbit coupling could lower the edge by anything from almost nothing to about 1.2 eV, and no value from this spectrum is corrected for that. If p, d or f levels of Tl form a band edge, spin–orbit coupling mixes them, which can brighten a weak or forbidden transition, though not one that parity forbids. r²SCAN+rVV10 misplaces the f levels of Ce, so the transitions from or to them are unreliable.", "The remaining notes are on the crystal's structure and ground state.", "One compound that might be among its lowest competing phases, Ce₃ScS₆ (structure by analogy, space group Pnnm, with 40 atoms in its primitive cell), went uncalculated, so the energy above the hull may be too low.", "The magnetic order is undecided, since the lowest states are too close to rank with confidence.", "The magnetic order is in doubt, since the runs that ranked the orders may have filled the orbitals differently."]}, "run_times": {"this_property": ["HSE06 single point with band energies (12 atoms, 3×3×3 k-mesh, bands at 9 k-points, spin-polarised): 5.3 min on 16 vCPUs (Intel Xeon).", "r²SCAN+rVV10 single point with independent-particle optics, 2 runs (12 atoms, 135 k-points, spin-polarised): 9.6 min (1 k-point for the optics, 48 empty bands) and 17 min (87 empty bands, k·p interpolation between the k-points) on 16 vCPUs (Intel Xeon).", "Together these used 8.6 vCPU-hours."]}}